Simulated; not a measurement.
{"formula": "UTiO5", "space_group": "C2/c", "property": "band gap", "method": {"name": "HSE06, without phonons or spin–orbit coupling, but for the values that name the coupling", "program": "dft", "known_error": "In our three tests on gaps that end in an empty f level, HSE06 without spin–orbit coupling lay 0 to 1.1 eV above the measured optical gap."}, "notes": ["The change that spin–orbit coupling makes to the gap is from HSE06 made self-consistent with it.", "Coordinates of k are in the reciprocal axes of the conventional cell."], "values": {"band_gap_eV": 3.53, "gap_type": "indirect, but nearly direct", "valence_top_at": "zone-boundary point k = (1, 0, 0)", "conduction_bottom_at": "Γ", "least_direct_gap_eV": 3.54, "least_direct_gap_at": "zone-boundary point k = (1, 0, 0)", "band_gap_with_spin_orbit_eV": 3.18, "gap_type_with_spin_orbit": "direct, or nearly so", "least_direct_gap_with_spin_orbit_eV": 3.18}, "structure": {"cell": {"a": 8.607, "b": 6.317, "c": 7.375, "beta": 114.97}, "sites": [["U", "4e", 0, 0.4532, 0.25], ["Ti", "4a", 0, 0, 0], ["O", "4e", 0, 0.077, 0.25], ["O", "8f", 0.013, 0.2992, 0.9667], ["O", "8f", 0.2408, 0.4636, 0.3666]], "relaxed_in": "r²SCAN", "starting_structure": "a guess, made by putting other elements into another crystal's structure, and relaxing or resizing it with learned potentials"}, "ground_state": {"method": "r²SCAN", "program": "dft", "energy_above_hull_meV_per_atom": 0, "band_gap_eV": 2.13, "band_gap_with_spin_orbit_eV": 1.73, "magnetic_order": "none"}, "run_times": {"this_property": ["HSE06 single point with band energies, 2 runs (14 atoms): 39 s (18 k-points, bands at 2 k-points) and 2.2 min (63 k-points, bands at 8 k-points) on 16 vCPUs (Intel Xeon).", "HSE06+SOC single point with band energies (14 atoms, 18 k-points, bands at 2 k-points): 3.1 min on 16 vCPUs (Intel Xeon).", "Together these used 95 vCPU-minutes."]}}